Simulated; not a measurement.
{"material": "amorphous Sn₄₉In₂₉Zn₂₂ oxide", "family": "amorphous oxide semiconductors", "design": {"base": "Sn", "second": "Zn", "second_percent": 22, "third": "In", "third_percent": 29, "fourth": null, "fourth_percent": 0}, "nominal_atomic_percent": {"In": 11.01, "O": 62.05, "Sn": 18.6, "Zn": 8.35}, "method": "The learned potential PET-MAD-S 1.6 cooled 6 melts of about 101 atoms (starting temperature 3500 to 4000 K) at 77 to 230 K/ps, with its pressure corrected to DFT's, to 45% of their starting temperature, and then to 300 K in a few ps. r²SCAN+rVV10 then relaxed each glass's atoms and volume at 0 K. Springs kept the hot anions from pairing. So fast a quench leaves more disorder than a real glass has, and the composition may really crystallise or unmix. VASP then calculated the cells in r²SCAN+rVV10 at one k-point, without spin. A cell counts as relaxed if no force is over 0.15 eV/Å. A learned potential proposes how the ions follow a strain or a field, and directions in which it slides are pinned. That can leave one cell's modulus a fifth too high. The moduli are Voigt's averages, an upper bound. Neighbours are counted within 1.32 times the cation's usual distance to its three nearest anions, and their means are over the cations. The mean bond length averages each kind of bond's median. The formation energy is from the elements' crystals and molecules, whose runs had their own cutoff and k-meshes, with no correction. The electrons' responses are plain r²SCAN's. ε∞ is from our DFT code, by perturbation theory on a 3×3×3 mesh, with the cells as VASP had relaxed them. The ions' part of κ is VASP's, with Born charges from a finite field at one k-point. The spectrum is VASP's, of independent electrons on a 3×3×3 mesh, with the empty bands raised by HSE06's shift. Tauc's line is fitted where α is 30,000 to 200,000 per cm, and no gap is given where it ends well below the cells' lowest transitions. The index is at 633 nm, from our DFT code's ε∞, with that spectrum's dispersion.", "check_against_measurements": {"summary": "Against measurements on dense films and bulk glasses of oxides and oxynitrides, this method's mean error, and its root-mean-square error in a change, were: density 1% low and 5% (45 cases); Young's modulus 18% low and 21% (29 cases); index 1% high and 3% (34 cases); dielectric constant κ 3% low and 37% (76 cases); Tauc gap 13% low and 23% (31 cases, and 1 with no value). Over amorphous materials of all sorts, they were 1% high and 2% for 50 bond lengths, and 1% high and 13% for 53 coordination numbers. No formation energy or thermal conductivity was compared. Those cases had ε∞ from VASP's finite field at one k-point, so the index and κ with our DFT code's ε∞ haven't been compared with measurements.", "properties": {"density": {"bar": "met", "least_change_taken_as_resolved": "12%"}, "Young's modulus": {"bar": "missed, with an error in a change of 21% (23% among films), against a bar of 11% and 64% for predicting no change", "least_change_taken_as_resolved": "26%"}, "refractive index": {"bar": "missed, with an error in a change of 4.1% among films, against a bar of 3.5% and 19% for predicting no change", "least_change_taken_as_resolved": "7%"}, "dielectric constant κ": {"bar": "missed, with an error in a change of 37% (45% among films), against a bar of 15% and 90% for predicting no change", "least_change_taken_as_resolved": "57%"}, "mean bond length": {"bar": "missed, with an error in a change of 2.7% among films, against a bar of 2% and 22% for predicting no change", "least_change_taken_as_resolved": "4%"}, "mean coordination number": {"bar": "missed, with an error in a change of 13% (15% among films), against a bar of 10% and 69% for predicting no change", "least_change_taken_as_resolved": "17%"}}}, "density_g_per_cm3": {"mean": 6.412, "standard_error": 0.078, "cells": 6}, "youngs_modulus_gpa": {"mean": 108.464, "standard_error": 9.346, "cells": 6}, "refractive_index": {"mean": 2.139, "standard_error": 0.01, "cells": 4}, "static_dielectric_constant": {"mean": 14.882, "standard_error": 0.865, "cells": 4}, "mean_coordination": {"mean": 5.457, "standard_error": 0.054, "cells": 6}, "mean_bond_length_angstrom": {"mean": 2.079, "standard_error": 0.004, "cells": 6}, "formation_energy_ev_per_atom": {"mean": -1.723, "standard_error": 0.011, "cells": 6}, "reuss_lower_bound_on_youngs_modulus_gpa": 86.154, "neighbours": {"In": {"O": {"number": 5.712, "median_distance_angstrom": 2.153}}, "O": {"In": {"number": 1.003, "median_distance_angstrom": 2.153}, "Sn": {"number": 1.718, "median_distance_angstrom": 2.063}, "Zn": {"number": 0.617, "median_distance_angstrom": 2.004}}, "Sn": {"O": {"number": 5.717, "median_distance_angstrom": 2.063}}, "Zn": {"O": {"number": 4.549, "median_distance_angstrom": 2.004}}}, "notes_on_the_results": {"remarks": ["1 of the 6 melts showed Bragg peaks at first, and ended amorphous only when cooled again, faster.", "HSE06's highest filled and lowest empty levels at Γ, which may be a defect's, lie 2.16, 2.05, 2.07, 2.24 eV apart in the cells. It puts the six levels on each side of the gap 1.15 eV further apart, on average, than r²SCAN does.", "No Tauc gap is given, since the fitted line ends below the cells' lowest transitions.", "The cells' own indices are 2.142, 2.136, 2.162, 2.114, and those cells' mean density is 6.407 g/cm³."]}, "run_times": ["r²SCAN response to a field in our DFT code, 4 runs (97 to 103 atoms): 28 to 45 s each on one H100."]}